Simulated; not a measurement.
{"formula": "Li3BO3", "space_group": "P2_1/c", "property": "point defect", "of": {"defect": "F on O's site", "site": ["O", "4e", 0.4728, 0.1375, 0.4015]}, "method": {"name": "HSE06 supercell at one k-point, with the atoms held where r²SCAN left them after a search in PBEsol, and corrected for its size", "program": "VASP 6.6.1, with our DFT code for the band gap and the permittivities, and pydefect 0.10.1 for the correction"}, "notes": ["Charges from +1 to −1 were calculated, in a supercell of 112 atoms whose images lie 9.5 Å apart. There, at one mean-value k-point, away from Γ, VASP relaxed twelve defect structures with PBEsol, and then, with r²SCAN, the best at each charge that the defect held. A relaxation stops, often at its first step in the second functional, once it is predicted to gain under 4 meV more in the first or 8 meV in the second, and that gain is counted. One that runs out of steps may have up to 50 meV left. The size correction (after Kumagai and Oba) uses a static permittivity of 5.3 to 8.5 by axis. Of three sites it is on the one that is lowest at a charge of +1, by 0.07 and 0.10 eV in PBEsol. Its other charges were started only there, and on another site its levels may differ.", "Only the nearest neighbours are listed, so longer bonds may be left out.", "The remaining notes are on the crystal's structure and ground state.", "The gap in r²SCAN is typically 20 to 30% too narrow, by our tests."], "caution": "Some of these results are doubtful; see the notes after them.", "structure": {"cell": {"a": 3.24, "b": 9.143, "c": 8.272, "beta": 101}, "sites": [["Li", "4e", 0.0087, 0.2324, 0.4826], ["Li", "4e", 0.2239, 0.0231, 0.8879], ["Li", "4e", 0.4076, 0.5729, 0.8671], ["B", "4e", 0.302, 0.1861, 0.2458], ["O", "4e", 0.1363, 0.1736, 0.7215], ["O", "4e", 0.2725, 0.0935, 0.1118], ["O", "4e", 0.4728, 0.1375, 0.4015]], "relaxed_in": "r²SCAN", "starting_structure": "a measured one from the Crystallography Open Database"}, "values": {"host_band_gap_eV": 7.27, "stable_charges": [1, -1], "transition_levels": [{"charges": "+1/-1", "above_valence_band_eV": 5.14, "below_conduction_band_eV": 2.13}]}, "ground_state": {"method": "r²SCAN", "program": "our DFT code", "energy_above_hull_meV_per_atom": 0, "magnetic_order": "none"}, "notes_on_the_results": {"notes": ["VASP then ran HSE06 on three of the defect's structures and on the perfect cell, with the atoms held. Those are the states that were stable in r²SCAN or might become so, and the hybrid hasn't tested any other charge. The valence-band top is the perfect cell's highest level, moved by r²SCAN's step from its k-point to the true top, and the gap of 7.3 eV is HSE06's by our DFT code.", "As the Fermi level rises through the gap, the defect's charge goes from +1 to −1. (+1/−1) lies 5.14 eV above the valence-band top and 2.13 eV below the conduction-band bottom. It takes more than one electron at once (negative U), and there the charge 0 lies 0.23 eV higher.", "Counting from the valence-band top, the study from r²SCAN's energies, in the same gap, has (+1/−1) at 5.10 eV.", "At a charge of +1, it has 1 B at 1.48 Å and 3 Li at 2.06 to 2.18 Å, where O had 1 B at 1.37 Å and 4 Li at 1.94 to 1.97 Å (of which 1 Li is now 2.26 Å away). At a charge of −1, it has 4 Li at 1.78 to 1.88 Å, where O had 1 B at 1.37 Å and 4 Li at 1.94 to 1.97 Å (of which 1 B is now 2.21 Å away), and lies 0.6 Å off the site, and 2 B atoms have moved 0.6 to 0.7 Å off their sites.", "HSE06 often makes so wide a gap too narrow, by a few tenths of an eV or, in the widest, by over 2 eV, so levels may lie further from one edge or both than is given, and one just inside the true gap may be missed."], "on_the_method": {"known_error": "Twenty donors' levels were 0.13 eV from measured ones on average, but the eight deeper than 0.1 eV were 0.3 off and the worst 1.2."}}, "run_times": {"this_property": ["Our DFT code, r²SCAN single point (28 atoms, 48 k-points): 10 s on 4 vCPUs (AMD EPYC).", "Our DFT code, HSE06 single point (28 atoms, 20 k-points): 38 s on 16 vCPUs (AMD EPYC).", "Our DFT code, r²SCAN single point with band energies (28 atoms, 108 k-points, bands at 4 k-points): 7 s on 16 vCPUs (AMD EPYC).", "Our DFT code, r²SCAN DFPT Γ-point phonons, permittivity and Born charges with their ground state (28 atoms, 48 k-points, further k-points of its own for the field's response): 37 s on 16 vCPUs (AMD EPYC).", "pydefect, finite-size charge corrections, 13 runs: 2 to 3 s each on 4 vCPUs, summing to 30 s.", "Its runs, timed or not, include those on the perfect crystal, and the semilocal search for the defect's structures."]}}